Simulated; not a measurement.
{"formula": "MgSO4", "space_group": "Cmcm", "property": "point defect", "of": {"defect": "interstitial O"}, "method": {"name": "HSE06 supercell at one k-point, with the atoms held where r²SCAN left them after a search in PBEsol, and corrected for its size", "program": "VASP 6.6.1, with our DFT code for the band gap and the permittivities, and pydefect 0.10.1 for the correction", "known_error": "This sort of defect wasn't checked systematically, but donors' levels deeper than 0.1 eV were 0.3 eV from measured ones on average, and anion vacancies' 0.5 eV."}, "notes": ["Charges from +2 to −2 were calculated, in a supercell of 96 atoms whose images lie 10.4 Å apart. There, at one mean-value k-point, away from Γ, VASP relaxed 16 defect structures with PBEsol, and then, with r²SCAN, the best at each charge that the defect held. A relaxation stops, often at its first step in the second functional, once it is predicted to gain under 4 meV more in the first or 8 meV in the second, and that gain is counted. One that runs out of steps may have up to 50 meV left. The size correction (after Kumagai and Oba) uses a static permittivity of 5.0 to 8.6 by axis.", "Each charge's spin was chosen in PBEsol, at a k-point that splits degenerate levels, so a higher one may be the true one. Only its likeliest places were calculated, so a lower one may have been missed. Only the nearest neighbours are listed, so longer bonds may be left out.", "The remaining notes are on the crystal's structure and ground state.", "The gap in r²SCAN is typically 20 to 30% too narrow, by our tests."], "caution": "Some of these results are doubtful; see the notes after them.", "structure": {"cell": {"a": 5.184, "b": 7.899, "c": 6.464}, "sites": [["Mg", "4a", 0, 0, 0], ["S", "4c", 0, 0.351, 0.25], ["O", "8f", 0, 0.2493, 0.0621], ["O", "8g", 0.2346, 0.4622, 0.25]], "relaxed_in": "r²SCAN", "starting_structure": "a measured one from the Crystallography Open Database"}, "values": {"host_band_gap_eV": 7.79, "stable_charges": [1, 0, -2], "transition_levels": [{"charges": "+1/0", "above_valence_band_eV": 1.21, "below_conduction_band_eV": 6.57}, {"charges": "0/-2", "above_valence_band_eV": 4.34, "below_conduction_band_eV": 3.45}]}, "ground_state": {"method": "r²SCAN", "program": "our DFT code", "energy_above_hull_meV_per_atom": 0, "magnetic_order": "none"}, "notes_on_the_results": {"notes": ["VASP then ran HSE06 on five of the defect's structures and on the perfect cell, with the atoms held. Those are the states that were stable in r²SCAN or might become so, and the hybrid hasn't tested any other charge. The valence-band top is the perfect cell's highest level, moved by r²SCAN's step from its k-point to the true top, and the gap of 7.8 eV is HSE06's by our DFT code.", "As the Fermi level rises through the gap, the defect's charge goes from +1 to 0, then −2. (+1/0) lies 1.21 eV above the valence-band top and 6.57 eV below the conduction-band bottom. (0/−2) lies 4.34 eV above the valence-band top and 3.45 eV below the conduction-band bottom. It takes more than one electron at once (negative U), and there the charge −1 lies 0.55 eV higher.", "Counting from the valence-band top, the study from r²SCAN's energies, in the same gap, has (+1/0) at 1.36 eV; (0/−2) at 4.31 eV.", "At a charge of −2, it has 1 S at 1.67 Å and 2 Mg at 1.99 Å, and one O atom has moved 1.0 Å away from it. At a charge of 0, it has 1 O at 1.45 Å and 1 S at 1.55 Å. At a charge of +1, with one unpaired electron and 75% of the atoms' spin on one O, it has 1 O at 1.34 Å.", "At a charge of 0, HSE06 leaves a force of 0.9 eV/Å, net of any in the perfect cell, on an atom, so that state might gain up to some tenths of an eV by relaxing.", "HSE06 often makes so wide a gap too narrow, by a few tenths of an eV or, in the widest, by over 2 eV, so levels may lie further from one edge or both than is given, and one just inside the true gap may be missed."]}, "run_times": {"this_property": ["Our DFT code, r²SCAN single point (12 atoms, 72 k-points): 6 s on 4 vCPUs (AMD EPYC).", "Our DFT code, HSE06 single point with band energies (12 atoms, 48 k-points, bands at 1 k-point): 16 s on 16 vCPUs (AMD EPYC).", "Our DFT code, r²SCAN single point with band energies (12 atoms, 180 k-points, bands at 4 k-points): 10 s on 4 vCPUs (AMD EPYC).", "Our DFT code, r²SCAN DFPT Γ-point phonons, permittivity and Born charges with their ground state (12 atoms, 72 k-points, further k-points of its own for the field's response): 17 s on 16 vCPUs (AMD EPYC).", "pydefect, finite-size charge corrections, 19 runs: 2 to 4 s each on 4 vCPUs, summing to 52 s.", "Its runs, timed or not, include those on the perfect crystal, and the semilocal search for the defect's structures."]}}